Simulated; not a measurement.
{"material": "Hg₀.₁₂₅Mg₀.₈₇₅S₀.₉₃₇₅Se₀.₀₆₂₅/GaAs on GaAs(110)", "family": "junctions between semiconductors of different families", "design": {"substrate": "GaAs", "face": "110", "first": "Hg0.125Mg0.875S0.9375Se0.0625", "second": "GaAs"}, "junction": "Hg₀.₁₂₅Mg₀.₈₇₅S₀.₉₃₇₅Se₀.₀₆₂₅/GaAs on GaAs(110)", "substrate": "GaAs", "face": "110", "method": "VASP. Each layer is strained to the substrate's lattice and relaxed in r²SCAN+rVV10. Its band edges are HSE06's, plus the shift that spin–orbit coupling gives the valence edge in r²SCAN. A superlattice of the two, relaxed in r²SCAN, lines them up. An alloy's conduction edge is the centre of its lowest unfolded valley. Its valence edge comes from the centre of its cell's three top levels, split again by the standard three-band formula, with its parents' calculated splitting under this strain and the cell's own strength of spin–orbit coupling.", "check_against_measurements": {"summary": "Against 14 measured junctions between families, the barrier for holes missed by 0.38 eV on average and by up to 0.75. Ten have germanium or its tin alloy as one side, six of them from one laboratory, and all ten steps came out too large in size. Only two join a III–V to a II–VI, and both came out about 0.2 eV too small. The other two, with silicon and copper chloride, came out 0.6 eV too small, and silicon-rich layers were left out of these rules after that was seen. Ten were measured on (001), where the offset depends on the interface's make-up, and all were calculated on (110). Barriers for electrons missed by 0.34 on average, their changes were no better than predicting none, and the gaps weren't scored.", "properties": {"barrier for holes": {"bar": "missed, with values 0.38 eV off on average against a bar of 0.34, though its error in a change is 0.17 where predicting no change has 0.49", "least_change_taken_as_resolved": "0.65 eV"}}, "failed": {"barrier for electrons": "an error in a change of 0.34 eV, against a bar of 0.17 and 0.33 for predicting no change"}}, "limits": "The atoms are at rest and the interfaces abrupt. Each layer is taken as coherent and uniform, whether or not it could be grown so. This method's gaps are mostly too small, by up to about 0.3 eV in cubic III–V compounds, 0.5 in cubic II–VI ones and 0.9 in ZnO, so it can close a narrow gap that is really open. Real interfaces between families mix and dope each other, which is left out. Against the centre of the top levels in cells of 256 atoms, in r²SCAN without spin–orbit coupling, an alloy's valence edge was mostly within 0.04 eV, but up to 0.12 too low in alloys of very unlike anions, whose highest, partly localised level lay up to 0.18 above it. The small cell also mixes the valleys, so the conduction edge can lie 0.3 eV above the cell's lowest level, and is then uncertain by about 0.1.", "definition": "A barrier is the step in energy that a carrier meets in passing from the first layer into the second, as the mean of the superlattice's two interfaces. For electrons it is the second layer's conduction edge less the first's, and for holes the first layer's valence edge less the second's.", "barriers_eV": {"HSE06": {"electrons": -0.038, "holes": -1.947}, "HSE06 with spin–orbit coupling": {"electrons": -0.038, "holes": -2.036}}, "alignment_as_calculated": "of type I, with both carriers in the second layer, though its smaller barrier is near enough to zero for the method's error to change the type", "first_layer": {"material": "Hg0.125Mg0.875S0.9375Se0.0625", "cell": "one special quasirandom structure of 32 atoms", "unstrained_a_by_Vegards_law_A": 5.697, "mean_strain_in_plane_percent": -0.81, "strain_along_growth_axis_percent": 0.76, "mean_tensile_stress_in_plane_GPa": -0.8, "mean_bond_lengths_A": {"Hg–S": 2.552, "Mg–S": 2.442, "Mg–Se": 2.53}, "band_gap_eV": {"HSE06": 3.397, "HSE06 with spin–orbit coupling": 3.379}, "HSE06_valleys_above_conduction_edge_eV": {"Γ": [0.0], "X": [1.08, 1.08, 1.05], "Δ": [1.26, 1.25, 1.22], "L": [2.03, 2.04, 1.97, 1.95]}, "splitting_of_top_two_valence_bands_from_its_parents_under_this_strain_eV": 0.045, "small_cells_own_highest_level_above_the_valence_edge_eV": 0.031, "structure_before_relaxing": {"cell_A": [[7.992, 0.0, 0.0], [0.0, 11.302, 0.0], [0.0, 0.0, 8.096]], "symbols": ["Mg", "S", "Mg", "S", "Mg", "S", "Hg", "S", "Hg", "S", "Mg", "S", "Mg", "S", "Mg", "Se", "Mg", "S", "Mg", "S", "Mg", "S", "Mg", "S", "Mg", "S", "Mg", "S", "Mg", "S", "Mg", "S"], "positions_A": [[0.0, 0.0, 1.012], [0.0, 1.413, 3.036], [1.998, 2.826, 3.036], [1.998, 4.238, 1.012], [0.0, 0.0, 5.06], [0.0, 1.413, 7.084], [1.998, 2.826, 7.084], [1.998, 4.238, 5.06], [0.0, 5.651, 1.012], [0.0, 7.064, 3.036], [1.998, 8.476, 3.036], [1.998, 9.889, 1.012], [0.0, 5.651, 5.06], [0.0, 7.064, 7.084], [1.998, 8.476, 7.084], [1.998, 9.889, 5.06], [3.996, 0.0, 1.012], [3.996, 1.413, 3.036], [5.994, 2.826, 3.036], [5.994, 4.238, 1.012], [3.996, 0.0, 5.06], [3.996, 1.413, 7.084], [5.994, 2.826, 7.084], [5.994, 4.238, 5.06], [3.996, 5.651, 1.012], [3.996, 7.064, 3.036], [5.994, 8.476, 3.036], [5.994, 9.889, 1.012], [3.996, 5.651, 5.06], [3.996, 7.064, 7.084], [5.994, 8.476, 7.084], [5.994, 9.889, 5.06]]}, "structure_after_relaxing": {"cell_A": [[7.992, 0.0, 0.0], [0.0, 11.302, 0.0], [0.0, 0.0, 8.118]], "symbols": ["Mg", "S", "Mg", "S", "Mg", "S", "Hg", "S", "Hg", "S", "Mg", "S", "Mg", "S", "Mg", "Se", "Mg", "S", "Mg", "S", "Mg", "S", "Mg", "S", "Mg", "S", "Mg", "S", "Mg", "S", "Mg", "S"], "positions_A": [[-0.005, -0.011, 1.037], [-0.017, 1.422, 3.032], [1.999, 2.796, 3.045], [2.064, 4.221, 1.073], [-0.061, 0.041, 5.053], [-0.086, 1.349, 7.115], [2.014, 2.801, 7.061], [2.0, 4.29, 4.981], [-0.034, 5.663, 1.02], [-0.015, 7.116, 3.119], [2.009, 8.444, 2.993], [2.001, 9.888, 1.026], [-0.01, 5.662, 5.07], [-0.01, 7.105, 7.035], [2.007, 8.451, 7.172], [2.003, 9.886, 5.078], [4.007, -0.01, 1.036], [4.012, 1.412, 3.034], [5.99, 2.85, 3.056], [5.901, 4.167, 1.013], [4.059, 0.04, 5.049], [4.099, 1.331, 7.109], [5.995, 2.853, 7.089], [5.989, 4.243, 5.075], [4.003, 5.68, 1.025], [4.015, 7.055, 3.043], [5.987, 8.502, 3.051], [5.997, 9.868, 1.025], [4.001, 5.682, 5.081], [4.01, 7.051, 7.119], [5.988, 8.505, 7.106], [5.992, 9.874, 5.07]]}}, "second_layer": {"material": "GaAs", "cell": "four atoms", "unstrained_a_by_Vegards_law_A": 5.651, "mean_strain_in_plane_percent": 0.0, "strain_along_growth_axis_percent": -0.0, "mean_tensile_stress_in_plane_GPa": -0.0, "mean_bond_lengths_A": {"Ga–As": 2.447}, "band_gap_eV": {"HSE06": 1.412, "HSE06 with spin–orbit coupling": 1.304}, "HSE06_valleys_above_conduction_edge_eV": {"Γ": [-0.0], "L": [0.35, 0.35, 0.35, 0.35], "Δ": [0.62, 0.62, 0.62], "X": [0.65, 0.65, 0.65]}, "r2SCAN_splitting_of_top_two_valence_bands_eV": 0.0, "structure_before_relaxing": {"cell_A": [[3.996, 0.0, 0.0], [0.0, 5.651, 0.0], [0.0, 0.0, 3.996]], "symbols": ["Ga", "As", "Ga", "As"], "positions_A": [[0.0, 0.0, 0.999], [0.0, 1.413, 2.997], [1.998, 2.826, 2.997], [1.998, 4.238, 0.999]]}, "structure_after_relaxing": {"cell_A": [[3.996, 0.0, 0.0], [0.0, 5.651, 0.0], [0.0, 0.0, 3.996]], "symbols": ["Ga", "As", "Ga", "As"], "positions_A": [[0.0, 0.0, 0.999], [0.0, 1.413, 2.997], [1.998, 2.826, 2.997], [1.998, 4.238, 0.999]]}}, "superlattice_before_relaxing": {"cell_A": [[7.992, 0.0, 0.0], [0.0, 11.302, 0.0], [0.0, 0.0, 32.22]], "symbols": ["Mg", "S", "Mg", "S", "Mg", "S", "Hg", "S", "Hg", "S", "Mg", "S", "Mg", "S", "Mg", "Se", "Mg", "S", "Mg", "S", "Mg", "S", "Mg", "S", "Mg", "S", "Mg", "S", "Mg", "S", "Mg", "S", "Mg", "S", "Mg", "S", "Mg", "S", "Hg", "S", "Hg", "S", "Mg", "S", "Mg", "S", "Mg", "Se", "Mg", "S", "Mg", "S", "Mg", "S", "Mg", "S", "Mg", "S", "Mg", "S", "Mg", "S", "Mg", "S", "Ga", "As", "Ga", "As", "Ga", "As", "Ga", "As", "Ga", "As", "Ga", "As", "Ga", "As", "Ga", "As", "Ga", "As", "Ga", "As", "Ga", "As", "Ga", "As", "Ga", "As", "Ga", "As", "Ga", "As", "Ga", "As", "Ga", "As", "Ga", "As", "Ga", "As", "Ga", "As", "Ga", "As", "Ga", "As", "Ga", "As", "Ga", "As", "Ga", "As", "Ga", "As", "Ga", "As", "Ga", "As", "Ga", "As", "Ga", "As", "Ga", "As", "Ga", "As"], "positions_A": [[7.986, 11.291, 1.037], [7.974, 1.422, 3.032], [1.999, 2.796, 3.045], [2.064, 4.221, 1.073], [7.931, 0.041, 5.053], [7.906, 1.349, 7.115], [2.014, 2.801, 7.061], [2.0, 4.29, 4.981], [7.957, 5.663, 1.02], [7.976, 7.116, 3.119], [2.009, 8.444, 2.993], [2.001, 9.888, 1.026], [7.982, 5.662, 5.07], [7.981, 7.105, 7.035], [2.007, 8.451, 7.172], [2.003, 9.886, 5.078], [4.007, 11.292, 1.036], [4.012, 1.412, 3.034], [5.99, 2.85, 3.056], [5.901, 4.167, 1.013], [4.059, 0.04, 5.049], [4.099, 1.331, 7.109], [5.995, 2.853, 7.089], [5.989, 4.243, 5.075], [4.003, 5.68, 1.025], [4.015, 7.055, 3.043], [5.987, 8.502, 3.051], [5.997, 9.868, 1.025], [4.001, 5.682, 5.081], [4.01, 7.051, 7.119], [5.988, 8.505, 7.106], [5.992, 9.874, 5.07], [7.986, 11.291, 9.155], [7.974, 1.422, 11.151], [1.999, 2.796, 11.164], [2.064, 4.221, 9.192], [7.931, 0.041, 13.171], [7.906, 1.349, 15.233], [2.014, 2.801, 15.179], [2.0, 4.29, 13.1], [7.957, 5.663, 9.138], [7.976, 7.116, 11.237], [2.009, 8.444, 11.111], [2.001, 9.888, 9.144], [7.982, 5.662, 13.189], [7.981, 7.105, 15.153], [2.007, 8.451, 15.291], [2.003, 9.886, 13.196], [4.007, 11.292, 9.154], [4.012, 1.412, 11.152], [5.99, 2.85, 11.174], [5.901, 4.167, 9.131], [4.059, 0.04, 13.167], [4.099, 1.331, 15.227], [5.995, 2.853, 15.207], [5.989, 4.243, 13.193], [4.003, 5.68, 9.143], [4.015, 7.055, 11.162], [5.987, 8.502, 11.17], [5.997, 9.868, 9.144], [4.001, 5.682, 13.199], [4.01, 7.051, 15.237], [5.988, 8.505, 15.224], [5.992, 9.874, 13.188], [0.0, 0.0, 17.235], [0.0, 1.413, 19.233], [1.998, 2.826, 19.233], [1.998, 4.238, 17.235], [0.0, 0.0, 21.231], [0.0, 1.413, 23.229], [1.998, 2.826, 23.229], [1.998, 4.238, 21.231], [0.0, 0.0, 25.227], [0.0, 1.413, 27.225], [1.998, 2.826, 27.225], [1.998, 4.238, 25.227], [0.0, 0.0, 29.223], [0.0, 1.413, 31.221], [1.998, 2.826, 31.221], [1.998, 4.238, 29.223], [0.0, 5.651, 17.235], [0.0, 7.064, 19.233], [1.998, 8.476, 19.233], [1.998, 9.889, 17.235], [0.0, 5.651, 21.231], [0.0, 7.064, 23.229], [1.998, 8.476, 23.229], [1.998, 9.889, 21.231], [0.0, 5.651, 25.227], [0.0, 7.064, 27.225], [1.998, 8.476, 27.225], [1.998, 9.889, 25.227], [0.0, 5.651, 29.223], [0.0, 7.064, 31.221], [1.998, 8.476, 31.221], [1.998, 9.889, 29.223], [3.996, 0.0, 17.235], [3.996, 1.413, 19.233], [5.994, 2.826, 19.233], [5.994, 4.238, 17.235], [3.996, 0.0, 21.231], [3.996, 1.413, 23.229], [5.994, 2.826, 23.229], [5.994, 4.238, 21.231], [3.996, 0.0, 25.227], [3.996, 1.413, 27.225], [5.994, 2.826, 27.225], [5.994, 4.238, 25.227], [3.996, 0.0, 29.223], [3.996, 1.413, 31.221], [5.994, 2.826, 31.221], [5.994, 4.238, 29.223], [3.996, 5.651, 17.235], [3.996, 7.064, 19.233], [5.994, 8.476, 19.233], [5.994, 9.889, 17.235], [3.996, 5.651, 21.231], [3.996, 7.064, 23.229], [5.994, 8.476, 23.229], [5.994, 9.889, 21.231], [3.996, 5.651, 25.227], [3.996, 7.064, 27.225], [5.994, 8.476, 27.225], [5.994, 9.889, 25.227], [3.996, 5.651, 29.223], [3.996, 7.064, 31.221], [5.994, 8.476, 31.221], [5.994, 9.889, 29.223]]}, "superlattice_after_relaxing": {"cell_A": [[7.992, 0.0, 0.0], [0.0, 11.302, 0.0], [0.0, 0.0, 32.22]], "symbols": ["Mg", "S", "Mg", "S", "Mg", "S", "Hg", "S", "Hg", "S", "Mg", "S", "Mg", "S", "Mg", "Se", "Mg", "S", "Mg", "S", "Mg", "S", "Mg", "S", "Mg", "S", "Mg", "S", "Mg", "S", "Mg", "S", "Mg", "S", "Mg", "S", "Mg", "S", "Hg", "S", "Hg", "S", "Mg", "S", "Mg", "S", "Mg", "Se", "Mg", "S", "Mg", "S", "Mg", "S", "Mg", "S", "Mg", "S", "Mg", "S", "Mg", "S", "Mg", "S", "Ga", "As", "Ga", "As", "Ga", "As", "Ga", "As", "Ga", "As", "Ga", "As", "Ga", "As", "Ga", "As", "Ga", "As", "Ga", "As", "Ga", "As", "Ga", "As", "Ga", "As", "Ga", "As", "Ga", "As", "Ga", "As", "Ga", "As", "Ga", "As", "Ga", "As", "Ga", "As", "Ga", "As", "Ga", "As", "Ga", "As", "Ga", "As", "Ga", "As", "Ga", "As", "Ga", "As", "Ga", "As", "Ga", "As", "Ga", "As", "Ga", "As", "Ga", "As"], "positions_A": [[7.99, 11.193, 1.076], [7.981, 1.265, 3.093], [1.994, 2.651, 3.029], [2.035, 4.059, 1.018], [7.93, -0.133, 5.09], [7.909, 1.189, 7.129], [2.014, 2.653, 7.045], [2.004, 4.137, 4.965], [7.988, 5.709, 0.854], [7.975, 6.94, 3.153], [2.003, 8.247, 2.975], [2.001, 9.761, 1.014], [7.977, 5.491, 5.092], [7.978, 6.945, 7.049], [2.013, 8.287, 7.139], [2.011, 9.724, 5.044], [3.999, 11.203, 1.081], [4.011, 1.278, 3.091], [6.003, 2.685, 3.048], [5.96, 4.058, 1.018], [4.064, -0.117, 5.082], [4.099, 1.176, 7.129], [5.998, 2.686, 7.087], [5.992, 4.07, 5.073], [4.001, 5.506, 1.068], [4.015, 6.883, 3.076], [5.989, 8.31, 3.045], [5.991, 9.76, 1.032], [4.015, 5.509, 5.098], [4.011, 6.885, 7.121], [5.979, 8.341, 7.086], [5.987, 9.71, 5.051], [7.986, 11.125, 9.154], [7.977, 1.247, 11.151], [1.998, 2.628, 11.149], [2.069, 4.061, 9.183], [7.937, -0.114, 13.184], [7.945, 1.263, 15.214], [1.996, 2.915, 15.361], [1.998, 4.133, 13.048], [7.965, 5.518, 9.172], [7.967, 6.972, 11.272], [2.013, 8.277, 11.073], [2.0, 9.721, 9.113], [7.985, 5.475, 13.199], [7.973, 6.91, 15.228], [1.999, 8.304, 15.244], [2.0, 9.72, 13.15], [4.004, 11.127, 9.16], [4.004, 1.236, 11.164], [5.987, 2.659, 11.139], [5.91, 4.006, 9.121], [4.044, -0.108, 13.201], [4.04, 1.269, 15.224], [5.994, 2.725, 15.166], [5.99, 4.075, 13.133], [4.013, 5.513, 9.138], [4.017, 6.896, 11.151], [5.972, 8.348, 11.135], [5.994, 9.709, 9.117], [3.999, 5.488, 13.161], [4.013, 6.905, 15.209], [5.992, 8.374, 15.156], [5.986, 9.737, 13.139], [-0.009, 0.061, 17.253], [-0.007, 1.568, 19.195], [1.998, 2.963, 19.281], [1.997, 4.456, 17.356], [0.001, 0.164, 21.214], [0.0, 1.571, 23.222], [1.998, 2.983, 23.257], [1.998, 4.394, 21.261], [-0.0, 0.16, 25.224], [-0.0, 1.573, 27.225], [1.997, 2.989, 27.258], [1.997, 4.398, 25.252], [-0.001, 0.185, 29.239], [0.002, 1.502, 31.276], [2.003, 2.878, 31.196], [2.006, 4.398, 29.269], [-0.058, 5.759, 17.3], [-0.005, 7.253, 19.228], [1.998, 8.672, 19.226], [1.998, 9.991, 17.193], [-0.001, 5.809, 21.215], [-0.0, 7.225, 23.212], [1.999, 8.637, 23.24], [1.998, 10.051, 21.244], [-0.001, 5.809, 25.204], [-0.001, 7.22, 27.198], [1.999, 8.632, 27.242], [1.998, 10.047, 25.241], [-0.001, 5.792, 29.177], [0.001, 7.281, 31.105], [2.051, 8.592, 31.168], [2.004, 10.072, 29.229], [4.003, 0.06, 17.256], [4.002, 1.568, 19.197], [5.993, 2.997, 19.236], [5.994, 4.321, 17.198], [3.994, 0.164, 21.213], [3.995, 1.572, 23.218], [5.994, 2.984, 23.243], [5.994, 4.394, 21.242], [3.996, 0.16, 25.218], [3.996, 1.58, 27.211], [5.994, 2.989, 27.254], [5.995, 4.396, 25.244], [3.996, 0.192, 29.217], [3.994, 1.488, 31.261], [5.989, 2.87, 31.195], [5.986, 4.396, 29.268], [4.053, 5.757, 17.292], [4.001, 7.251, 19.225], [5.993, 8.674, 19.238], [5.993, 9.97, 17.19], [3.997, 5.81, 21.218], [3.996, 7.222, 23.222], [5.993, 8.638, 23.241], [5.993, 10.058, 21.249], [3.997, 5.807, 25.222], [3.996, 7.219, 27.222], [5.992, 8.633, 27.248], [5.994, 10.047, 25.245], [3.997, 5.832, 29.234], [3.994, 7.15, 31.281], [5.94, 8.587, 31.181], [5.987, 10.071, 29.239]]}, "run_times": ["r²SCAN+rVV10 relaxation of a strained layer in VASP, 2 runs (4 to 32 atoms): 31 to 5,224 s each on 16 vCPUs (AMD EPYC).", "r²SCAN and HSE06 levels of a strained layer in VASP, 2 runs (4 to 32 atoms): 118 to 1,214 s each on 16 vCPUs (AMD EPYC, Intel Xeon).", "r²SCAN levels of a strained layer, without and with spin–orbit coupling, in VASP, 2 runs (4 to 32 atoms): 30 to 471 s each on 16 vCPUs (AMD EPYC, Intel Xeon).", "r²SCAN relaxation of the superlattice in VASP (128 atoms): 2,954 s on 60 vCPUs (AMD EPYC)."]}